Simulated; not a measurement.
{"formula": "Sc2O2S", "space_group": "P6_3/mmc", "property": "surface energy and band edges", "of": {"face": "(1 0 -1 0)", "termination": "half a plane of S, with ScO at 1.02 Å beneath it as cut"}, "method": {"name": "r²SCAN on a slab, with HSE06 for the band edges that are marked so", "program": "dft", "known_error": "In our tests on ten faces, ionisation energies were on average 0.4 eV off in HSE06 and 0.8 in r²SCAN, and up to 1.1 and 1.7 too low (MgO), and seven faces' affinities 0.3 and 0.4 eV off on average, and up to 0.9 and 1.2; the surface energy is untested."}, "notes": ["The cut leaves half of one plane on each side, and a face that ends in a whole plane can have very different values.", "The cut breaks 9.0 Sc–O (2.10 Å) and 9.0 Sc–S (2.72 Å) bonds per nm², for the two new faces together.", "The slab is bare and stoichiometric. A learned potential (PET-OMat) chose its cut and starting positions, from which r²SCAN relaxed it, with its middle held. A reconstruction may have been missed.", "The remaining notes are on the crystal's structure and ground state.", "The gap in r²SCAN is typically 20 to 30% too narrow, by our tests."], "values": {"surface_energy_J_per_m2": 0.96, "ionisation_energy_eV": 6.03, "electron_affinity_eV": 3.67, "ionisation_energy_hse06_eV": 6.42, "electron_affinity_hse06_eV": 3.24, "gap_at_face_eV": 2.36, "tensile_surface_stress_averaged_over_directions_N_per_m": 1.5, "outer_atoms_move_out_from_slab_middle_A": {"S": 0.04}}, "structure": {"cell": {"a": 3.528, "c": 12.543}, "sites": [["Sc", "4f", "1/3", "2/3", 0.1065], ["O", "4f", "1/3", "2/3", 0.5652], ["S", "2b", 0, 0, 0.25]], "relaxed_in": "r²SCAN", "starting_structure": "a measured one from the Crystallography Open Database", "slab": {"atoms": 60, "thickness_A": 18.3, "surface_cell": {"a": 3.53, "b": 12.54, "gamma": 90.0}}}, "ground_state": {"method": "r²SCAN", "program": "dft", "energy_above_hull_meV_per_atom": 0, "magnetic_order": "none"}, "run_times": {"this_property": ["The learned potential PET-OMat, first guess at the structure, which DFT may not use (10 atoms): 9 s on 4 vCPUs (AMD EPYC).", "The learned potential PET-OMat, screening and relaxations of candidate slabs, 3 runs (at most 128 atoms): from 19 s (1 face) to 4.1 min (14 faces) on 16 vCPUs (AMD EPYC), summing to 5.7 min.", "r²SCAN relaxation in a fixed cell, 2 runs (25 k-points, cell with vacuum): 8 s (10 atoms, 3 steps) and 12 s (20 atoms, 2 steps) on 4 vCPUs (AMD EPYC).", "r²SCAN relaxation in a fixed cell, 4 runs (cell with vacuum): from 18 s (40 atoms, 10 k-points, 5 steps) to 37 s (60 atoms, 14 k-points, 7 steps) on 16 vCPUs (AMD EPYC), summing to 1.8 min.", "r²SCAN single point, 8 runs: from 5 s (10 atoms, 72 k-points) to 42 s (40 atoms, 12 k-points, cell with vacuum) on 4 vCPUs (AMD EPYC), summing to 2.0 min.", "r²SCAN single point, 4 runs (cell with vacuum): from 13 s (40 atoms, 10 k-points) to 30 s (60 atoms, 24 k-points) on 16 vCPUs (AMD EPYC), summing to 79 s.", "r²SCAN single point with band energies, 3 runs: from 5 s (10 atoms, 98 k-points, bands at 1 k-point) to 18 s (20 atoms, 36 k-points, bands at 19 k-points, cell with vacuum) on 4 vCPUs (AMD EPYC), summing to 28 s.", "r²SCAN single point with band energies, 2 runs (60 atoms, bands at 23 k-points, cell with vacuum): 47 s (12 k-points) and 50 s (24 k-points) on 16 vCPUs (AMD EPYC).", "HSE06 single point with band energies (10 atoms, 98 k-points, bands at 1 k-point): 16 s on 16 vCPUs (AMD EPYC).", "HSE06 single point, 3 runs (cell with vacuum): from 17 s (10 atoms, 16 k-points) to 33 min (40 atoms, 10 k-points) on 16 vCPUs (AMD EPYC), summing to 39 min.", "Together these used 13 vCPU-hours.", "These runs were for 3 cuts of its faces together."]}}